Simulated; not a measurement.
{"fragment": "Pt(CH2CHCH2)2", "formula": "PtC6H10", "covered_by": "N(CH3)2*, 6 in the cell, or 3.8 a nm²", "face": "PtSi(011)", "about": "Part of a network of reactions for the thermal atomic layer deposition of PtSi on itself. The slab was cut from the crystal at rev-vdW-DF2's lattice (a = 5.657, b = 3.626, c = 5.967 Å), and is 8.2 Å thick, with its lowest 50% of atoms held and Si outermost. In rev-vdW-DF2 it had the lowest surface energy of 37 endings of 9 low-index faces that aren't polar, each in its smallest cell, at chemical potentials midway between those of the film's equilibria with its two neighbouring solids. In rev-vdW-DF2's tests of this slab with Cl, CO and an adatom, a finer k-mesh than the energies' moved an energy of adsorption by up to 0.02 eV (1.4%), and more held layers by 0.11 eV (9.7%), where the percentages are of those energies' mean size.", "method": "Plane-wave PAW DFT in our DFT code. rev-vdW-DF2 made the structures and vibrations, from starts that learned potentials proposed, and r²SCAN+rVV10, optB88-vdW and RPBE are single points on those structures. optB88-vdW is close kin to rev-vdW-DF2, so their agreement shows little. RPBE has no dispersion, so it binds large fragments too weakly, to the slab and to each other. A star marks what is adsorbed. Energies are electronic, with no zero-point energy unless they say so. PET-MAD ran with D3 dispersion. The slab is Pt48Si48, with its lowest 48 atoms held, in a cell of 1.58 nm² by 27.5 Å, with a dipole correction. Its k-mesh is 2×2 shifted for structures and 2×2 shifted for energies, which are extrapolated from a Gaussian smearing of 0.2 eV. Each energy had a search for lower electronic states. rev-vdW-DF2's also tested for a magnet, and the other methods have spin only where it found one. In a bond or a structure the slab's atoms are marked (s) and the layer's (l), and z is from the slab's highest atom under the layer alone. Atoms count as bonded within 1.22 times the sum of their covalent radii plus 0.1 Å, and hollows of different stacking aren't told apart. Wavenumbers are with the slab held still, so by the reduced mass the stretch of a bond to one of its atoms is too low, by up to about half where that atom is much the lighter. The layer is held still too, so the stretch of a heavy atom's bond to one of its light atoms can be several times too low. The layer's copies are spectators, and whatever the equation names is added to them. Every structure has that same count, which stay whole on the slab but are arranged anew, and its energy is taken against the layer alone, as its own search arranged it, which needn't be the lowest way. What is added can squeeze the spectators into the rest of a small cell, which can cost more than on a wide face at this coverage. Only a metal atom that is added, bare or in a complex, may bond to spectators, and not if one of its ligands is their like. Any other bond to one counts as another species, and so as another step. Whether such a layer would form, or last at a process's temperature, isn't tested here.", "the_layer_alone_in_rev-vdW-DF2": {"copies_by_their_bonds": {"N to 1 Si": 6}}, "known_errors": ["Against 9 binding energies of H, O and small molecules on Ru, Rh and Ir, derived from measurements, the mean absolute error was 0.33 eV (29% of the mean size) in rev-vdW-DF2, 0.49 (43%) in r²SCAN+rVV10, 0.33 (29%) in optB88-vdW and 0.29 (25%) in RPBE. In rev-vdW-DF2, all of them were too strong. RPBE's error is mostly that of NH₃ and two alkanes, which it binds too weakly or not at all. In rev-vdW-DF2, 7 differences between them of over 0.2 eV (0.61 on average) were 25% off, and 100% had the right sign. So rev-vdW-DF2 missed our pass mark (0.2 eV and 25%, with differences under 50% off and 85% right in sign). Trends between faces are barely tested. No measured case had a halogen, a precursor or a large ligand, or was on Mo or a compound.", "In all 26 whole reactions that were checked against tabulated enthalpies (of metal halides, carbonyls and RuO₄), all four methods put the way from the gaseous precursor to the film too far uphill, by a mean 1.6 to 1.9 eV a molecule (47% to 57% of the mean size). Their spread doesn't show this error, and how it's shared among the steps is unknown.", "That check is of clean faces. Among spectators only two values were checked, water's binding among O on Ru and CO's barrier to burning among O on Rh (with 0.44 of a layer, against the measured 0.5), and the mean absolute error was 0.18 eV (20% of the mean size) in rev-vdW-DF2, 0.33 (37%) in r²SCAN+rVV10, 0.18 (21%) in optB88-vdW and 0.27 (30%) in RPBE. These are too few for a pass.", "A lower arrangement may exist. A fragment that is no step's reactant has seldom had such a start.", "Of 161 random states and tops on covered faces, a search twice as long from another seed found one lower by over 0.1 eV for 29 (18%), by 1.12 eV at most, and only a higher one for 25. It found one for 1 of the 2 that had none.", "In 14 random cases with no spin in the narrower cells, VASP's r²SCAN+rVV10 gave the saddles' heights over their two ends within 0.008 eV of this program's on average (1.0% of their mean size), and 0.04 eV at worst."], "search": "The learned potential PET-MAD relaxed 56 starts, and then 32 changes to the lowest. The starts brought the free molecule down onto the layer or into a hole in it, or took its poses from the clean face, so a lower form may lie behind a barrier. Some were set aside, as a spectator broke up (5 starts). Another learned potential relaxed the lowest again. DFT relaxed 4 of the proposed structures. The given state is from one that was taken from the path of a step.", "reaction": "Pt(CH2CHCH2)2(g) → Pt(CH2CHCH2)2*", "its_energy_eV": {"covered": {"rev-vdW-DF2": -1.83, "r²SCAN+rVV10": -2.39, "optB88-vdW": -2.01, "RPBE": 1.21, "range": "3.60 eV, 194% of their mean size (0.56 eV without RPBE)", "signs": "differ, but only by RPBE's"}, "clean": {"rev-vdW-DF2": -3.88, "r²SCAN+rVV10": -4.45, "optB88-vdW": -3.94, "RPBE": -2.41}}, "rise_from_the_clean_face_eV": {"rev-vdW-DF2": 2.05, "r²SCAN+rVV10": 2.07, "optB88-vdW": 1.92, "RPBE": 3.62, "range": "1.70 eV, 70% of their mean size (0.15 eV without RPBE)", "signs": "agree"}, "entrance": "PET-MAD pressed the molecule through the layer onto the slab and lifted it off in several ways, and DFT relaxed only the highest point of the lowest one or two, with the height of its centre held and springs that keep its bonds from stretching far, which can raise it. A point whose layer then moved by over 0.8 Å is passed over, so the easiest way in may be lower. It lay 5.5 Å from the slab, and at -0.13 eV against the free molecule in rev-vdW-DF2. So no clear barrier over the gas was seen, but the potential may hide one further in.", "in_rev-vdW-DF2": {"bonded": "Pt to 2 Pt and 1 Si; C to 1 Si (×2)", "bonded_on_the_clean_face": "Pt to 2 Pt and 1 Si; C to 1 Si (×2)", "bonds_to_the_slab_Å": {"Pt1–Si(s)": [2.35], "Pt1–Pt(s)": [2.7, 2.79], "C7–Si(s)": [1.93], "C15–Si(s)": [1.91]}, "own_bonds_Å": {"Pt1–C2": 2.22, "Pt1–C5": 2.26, "C2–C5": 1.4, "C5–C7": 1.49, "Pt1–C10": 2.33, "C10–C13": 1.37, "C13–C15": 1.49}, "bader_charge_e": -1.56, "bader_charges_e": {"Pt1": -0.33, "C2": -0.08, "C5": -0.05, "C7": -0.59, "C10": -0.08, "C13": -0.05, "C15": -0.62}, "work_function_eV": {"the_layer_alone": 3.67, "with_it": 3.5}, "to_the_nearest_spectators_Å": ["H8–H(l) 1.93", "H17–H(l) 2.01", "H6–H(l) 2.08"], "structure_Å": "Pt1 0.00 0.00 1.23; C2 -0.90 -0.60 3.17; H3 -1.81 -0.05 3.41; H4 -0.09 -0.48 3.90; C5 -0.95 -1.72 2.34; H6 -0.08 -2.38 2.33; C7 -2.19 -2.36 1.80; H8 -2.11 -3.45 1.98; H9 -3.09 -2.02 2.34; C10 2.02 0.48 2.28; H11 1.52 1.07 3.06; H12 2.66 1.03 1.59; C13 2.19 -0.87 2.47; H14 1.64 -1.35 3.28; C15 3.20 -1.72 1.79; H16 3.15 -2.76 2.15; H17 4.21 -1.34 2.03; Pt(s) -0.77 -1.10 -1.23; Pt(s) 0.81 1.43 -0.92; Si(s) -1.72 1.26 0.24; Si(s) -2.62 -2.23 -0.08; Si(s) 3.31 -1.84 -0.11; H(l) -3.55 -4.66 2.39; H(l) 6.09 -1.46 2.74; H(l) 0.29 -4.39 1.92"}, "notes": ["Pt(CH2CHCH2)2* is bound differently on the clean face (Pt to 2 Pt and 1 Si; C to 1 Si (×2)), so the two faces' values are of unlike states."], "run_times": ["a search for a fragment's layers with the learned potential PET-MAD (204 atoms): 10,237 s on 16 vCPUs (AMD EPYC).", "anneals by molecular dynamics, and relaxations with a learned potential, and not DFT (150 atoms): 107 s on one shared H100.", "relaxations with a learned potential, and not DFT, 2 runs (150 to 167 atoms): 1 to 2 s each on one shared H100.", "rev-vdW-DF2 relaxation of a slab in our DFT code, 9 runs (150 to 167 atoms): 152 to 1,022 s each on 16 vCPUs (AMD EPYC, Intel Xeon).", "rev-vdW-DF2 single point on a slab in our DFT code, with a search for lower electronic states, 7 runs (150 to 167 atoms): 49 to 1,272 s each on 16 vCPUs (AMD EPYC, Intel Xeon).", "a search for a fragment's poses with the learned potential PET-MAD (113 atoms): 1,345 s on 16 vCPUs (AMD EPYC).", "a search for a fragment's poses among spectators with the learned potential PET-MAD (167 atoms): 2,453 s on 16 vCPUs (AMD EPYC).", "r²SCAN+rVV10 single point on a slab in our DFT code, with a search for lower electronic states, 4 runs (150 to 167 atoms): 203 to 835 s each on 16 vCPUs (AMD EPYC, Intel Xeon).", "optB88-vdW single point on a slab in our DFT code, with a search for lower electronic states, 4 runs (150 to 167 atoms): 63 to 90 s each on 16 vCPUs (AMD EPYC, Intel Xeon).", "RPBE single point on a slab in our DFT code, with a search for lower electronic states, 4 runs (150 to 167 atoms): 56 to 121 s each on 16 vCPUs (AMD EPYC, Intel Xeon).", "rev-vdW-DF2 force constants of an adsorbate by finite differences in our DFT code, 3 runs (167 atoms): 1,061 to 1,380 s each on 16 vCPUs (AMD EPYC, Intel Xeon).", "rev-vdW-DF2 relaxation with a molecule's height held in our DFT code, with the learned potential PET-MAD choosing the steps, 2 runs (167 atoms): 332 to 725 s each on 16 vCPUs (AMD EPYC, Intel Xeon)."]}